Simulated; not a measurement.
{"formula": "NaMn2MoF8", "space_group": "Cmmm", "property": "effective masses", "method": {"name": "r²SCAN+U without spin–orbit coupling or phonons, as the bare bands' conductivity masses, averaged over each edge's carriers at 300 K", "program": "The DFT code and BoltzTraP2 26.3.1"}, "notes": ["A carrier's mass is the harmonic mean over directions.", "The distance to the next band is the least at one k-point, among the states within 0.1 eV of the edge.", "A density-of-states mass is that of one band with both spins which would hold as many carriers.", "The moments are held in their order, which a real crystal may have lost at 300 K. Another order, even of nearly the same energy, can halve or double a heavy mass.", "Values are capped at 50 mₑ. A heavier mass is only rough, and the interpolation's noise can make it far too light.", "These masses can depend strongly on the U, and with the same U two codes differed by a quarter in one of our tests. Real carriers in such a crystal may hop as small polarons, which are left out.", "Coordinates of k are in the reciprocal axes of the conventional cell.", "The remaining notes are on the crystal's structure and ground state.", "The gap in r²SCAN+U may be too narrow, but a U on Mo or W can also open a gap in a crystal that is really a metal.", "r²SCAN+U can choose the wrong magnetic order, or give one to a crystal that really has none."], "caution": "Some of these results are doubtful; see the notes after them.", "structure": {"cell": {"a": 6.963, "b": 6.97, "c": 6.714}, "sites": [["Na", "2a", 0, 0, 0], ["Mn", "4l", 0, 0.5, 0.241], ["Mo", "2d", 0, 0, 0.5], ["F", "4g", 0.313, 0, 0], ["F", "4h", 0.301, 0, 0.5], ["F", "8n", 0, 0.1998, 0.2736]], "relaxed_in": "r²SCAN+U (U = 1.7 eV on Mn and 2.7 eV on Mo)", "starting_structure": "a calculated one from the Alexandria database"}, "values": {"electron_mass_mₑ": 0.57, "electron_density_of_states_mass_mₑ": 0.36, "effective_density_of_conduction_states_at_300_K_per_cm3": 5.3e+18, "conduction_bottom_at": "Γ", "distance_to_the_next_conduction_band_of_its_spin_eV": 0.77, "distance_to_the_conduction_bottom_of_the_other_spin_eV": 0.33, "hole_mass_mₑ": 4.1, "hole_masses_by_direction_mₑ": {"along c": 1.4, "along a": 33, "along b": "over 50"}, "hole_density_of_states_mass_mₑ": 8.7, "effective_density_of_valence_states_at_300_K_per_cm3": 6.4e+20, "valence_top_at": "zone-boundary point k = (0.5, 0.5, 0)", "distance_to_the_next_valence_band_of_its_spin_eV": 0.11, "distance_to_the_valence_top_of_the_other_spin_eV": 0.36}, "ground_state": {"method": "r²SCAN+U", "program": "dft", "energy_above_hull_meV_per_atom": 4, "magnetic_order": "ferrimagnetic"}, "notes_on_the_results": {"notes": ["Holes, whose edge lies at the zone-boundary point k = (0.5, 0.5, 0): 1.44 mₑ along c, 32.6 along a and 890 along b, with a harmonic mean of 4.14. Their density-of-states mass, that of one band with both spins which would hold as many carriers as all their valleys do, is 8.66 mₑ. At the edge's own wavevector, the next band of its spin lies 0.23 eV lower. Among the states within 0.1 eV of the edge, that vertical distance falls to about 0.11 eV. The other spin's edge lies about 0.36 eV lower.", "HSE06 puts the valence top at zone-boundary point k = (0.5, 0.5, 0.5), so the holes' masses may differ from these.", "The remaining notes are on the crystal's structure and ground state.", "In rougher runs, whose k-points may differ, another magnetic order lies only 1.3 meV per Mn or Mo atom above the one that is given, and has a gap in r²SCAN+U that is about 0.3 eV wider."], "on_the_method": {"known_error": "We have no test on magnets or on bands as narrow as its holes', whose masses depend strongly on the functional and the U, and whose real carriers often hop as small polarons."}}, "run_times": {"this_property": ["r²SCAN+U single point with band energies, 5 runs (12 atoms, 256 k-points, spin-polarised): from 14 s (bands at 77 k-points) to 34 s (bands at 320 k-points) on 16 vCPUs (Intel Xeon), summing to 1.9 min.", "r²SCAN+U single point with band energies (12 atoms, 256 k-points, bands at 1 k-point, spin-polarised): 48 s on 4 vCPUs (Intel Xeon).", "BoltzTraP2, band interpolation and Boltzmann transport (12 atoms, 9 bands, 395 irreducible k-points): 10 s on 4 vCPUs (Intel Xeon).", "Together these used 34 vCPU-minutes."]}}